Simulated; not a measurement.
{"material": "amorphous Ge₀.₉Ta₀.₁O₁.₇₆N₀.₂ on GaN", "family": "amorphous insulators on GaN and silicon carbide", "design": {"channel": "GaN", "host": "Ge", "guest": "Ta", "share": 0.1, "nitrogen": 0.1}, "what": "one cell of amorphous Ge₀.₉Ta₀.₁O₁.₇₆N₀.₂", "formula": "Ta4Ge35N8O68", "method": "Quenched from the melt with the learned potential PET-MAD, which also gave the vibrations, and relaxed with its cell in r²SCAN (our DFT code). The gap with vibrations is from one snapshot, so its difference from the gap at rest is noisy. A gap is at Γ. It passes over one filled level for every 20 anions, and up to as many empty ones that are spread over fewer than ten atoms. The optical permittivity is from r²SCAN in VASP.", "check_against_measurements": {"summary": "Barriers for holes were compared with 18 photoemission values from three groups, mostly of simple oxides on GaN. A change of insulator within one group's values was 0.63 eV off, against 1.03 eV for predicting no change, but among the metal oxides alone it was hardly better than predicting no change. Barriers for electrons failed the same check (1.6 eV off, no better than no change), and oxynitrides, the interface's own dipole and the other properties are unchecked.", "properties": {"barrier for holes": {"bar": "missed, with an error in a change of 0.63 eV, where 0.5 was allowed and predicting no change gives 1.03", "least_change_taken_as_resolved": "0.65 eV"}}, "failed": {"barrier for electrons": "an error in a change of 1.63 eV, against a bar of 0.50 and 1.60 for predicting no change"}}, "caveats": ["By our own rule, a cell is partly crystallised if its cations' strongest Bragg peak is over half a perfect crystal's. Glassy ones have 0.15 to 0.4 of it, and some lie between.", "The hybrid's gaps of these glasses can miss those of real films by about 2 eV either way. Silica's is 9.9 eV against a measured 8.9 (Afanas'ev and Stesmans, 2000), and MgO's barriers on GaN are 2.3 eV for holes and 0.1 for electrons, against a measured 1.2 and 2.8 (Supardan and colleagues, 2019)."], "caution": "Some of these results are doubtful; see the notes after them.", "quench_ps": 15.0, "partly_crystallised": false, "density_g_cm3": 4.275, "optical_permittivity_zz": 2.979, "gap_ev": {"r2scan": 3.179, "hse06": 4.287, "dielectric_dependent_pbe0": 5.9, "dielectric_dependent_pbe0_with_vibrations": 5.732}, "cations": {"Ge": {"anions_around": 4.086, "median_bond_angstrom": 1.761}, "Ta": {"anions_around": 5.5, "median_bond_angstrom": 1.928}}, "largest_force_left_ev_angstrom": 0.016, "structure_from_learned_potential": {"lattice_angstrom": [[11.935, 0.0, 0.0], [0.0, 11.935, 0.0], [0.0, 0.0, 11.935]], "sites_fractional": [["O", 0.6235, 0.6193, 0.437], ["O", 0.7829, 0.026, 0.4119], ["O", 0.6135, 0.1724, 0.4357], ["O", 0.8543, 0.2579, 0.4527], ["Ge", 0.8403, 0.3448, 0.3336], ["O", 0.0977, 0.3911, 0.5814], ["O", 0.7477, 0.1378, 0.6243], ["Ge", 0.8858, 0.2835, 0.8563], ["Ge", 0.3354, 0.6373, 0.2446], ["Ge", 0.9561, 0.8829, 0.6827], ["N", 0.024, 0.7435, 0.6912], ["Ge", 0.7257, 0.7342, 0.965], ["Ge", 0.0743, 0.0561, 0.18], ["O", 0.0109, 0.0754, 0.0517], ["Ge", 0.2544, 0.0485, 0.5067], ["O", 0.7907, 0.4694, 0.3954], ["Ge", 0.515, 0.0635, 0.4869], ["Ta", 0.8026, 0.6231, 0.4329], ["Ge", 0.0929, 0.4246, 0.7242], ["Ge", 0.4605, 0.851, 0.209], ["O", 0.2071, 0.58, 0.2045], ["O", 0.4139, 0.7746, 0.4843], ["O", 0.9902, 0.1649, 0.8593], ["O", 0.5348, 0.0512, 0.6289], ["Ge", 0.3059, 0.0414, 0.7552], ["Ge", 0.9703, 0.0182, 0.9154], ["O", 0.4979, 0.2224, 0.2278], ["O", 0.166, 0.3254, 0.3832], ["O", 0.8719, 0.661, 0.3001], ["N", 0.6491, 0.6347, 0.0527], ["O", 0.8234, 0.4885, 0.1403], ["Ge", 0.0806, 0.2445, 0.2953], ["O", 0.2852, 0.371, 0.1488], ["O", 0.1742, 0.2723, 0.9858], ["O", 0.2015, 0.0885, 0.8461], ["O", 0.8261, 0.0337, 0.9297], ["Ge", 0.5892, 0.2797, 0.3225], ["Ge", 0.688, 0.0005, 0.9511], ["N", 0.1775, 0.169, 0.2025], ["O", 0.5551, 0.7744, 0.2898], ["O", 0.3728, 0.1536, 0.0522], ["O", 0.845, 0.3282, 0.7136], ["O", 0.1052, 0.7506, 0.3461], ["O", 0.4026, 0.4694, 0.752], ["Ge", 0.7114, 0.7619, 0.7014], ["O", 0.0598, 0.4697, 0.0665], ["O", 0.7633, 0.7897, 0.4524], ["O", 0.4663, 0.9966, 0.2117], ["N", 0.9649, 0.3412, 0.2474], ["N", 0.7293, 0.229, 0.8555], ["O", 0.2617, 0.9733, 0.6313], ["Ta", 0.4286, 0.3114, 0.7133], ["Ge", 0.2599, 0.2349, 0.097], ["O", 0.9453, 0.6115, 0.4996], ["O", 0.9553, 0.9169, 0.5383], ["O", 0.2671, 0.5158, 0.9675], ["O", 0.5645, 0.9457, 0.4231], ["O", 0.4927, 0.2872, 0.8643], ["O", 0.0124, 0.7179, 0.1322], ["O", 0.6344, 0.9684, 0.8195], ["Ge", 0.7137, 0.2564, 0.7082], ["Ge", 0.7634, 0.149, 0.482], ["O", 0.9688, 0.5165, 0.7257], ["Ge", 0.5417, 0.5219, 0.3547], ["O", 0.2029, 0.9614, 0.4044], ["O", 0.7835, 0.6479, 0.6274], ["O", 0.0281, 0.3531, 0.838], ["O", 0.9182, 0.884, 0.2981], ["O", 0.0062, 0.9874, 0.7653], ["N", 0.6077, 0.1166, 0.025], ["O", 0.272, 0.7199, 0.795], ["O", 0.3415, 0.3347, 0.5719], ["O", 0.421, 0.5945, 0.1325], ["Ge", 0.1286, 0.6867, 0.7843], ["Ge", 0.9384, 0.4002, 0.1067], ["Ge", 0.6815, 0.4932, 0.103], ["Ge", 0.5029, 0.6734, 0.0425], ["O", 0.3813, 0.1061, 0.4528], ["O", 0.4086, 0.9447, 0.7985], ["Ge", 0.6127, 0.2564, 0.9466], ["Ge", 0.8576, 0.9034, 0.4303], ["O", 0.3741, 0.1651, 0.7164], ["Ge", 0.982, 0.7552, 0.2666], ["O", 0.5802, 0.3055, 0.6586], ["Ge", 0.5347, 0.9337, 0.7197], ["O", 0.4572, 0.6436, 0.9067], ["O", 0.1692, 0.1623, 0.5385], ["O", 0.02, 0.8816, 0.9501], ["Ge", 0.935, 0.6276, 0.6452], ["Ta", 0.3333, 0.5758, 0.8419], ["O", 0.0894, 0.6658, 0.9233], ["Ge", 0.1355, 0.227, 0.8533], ["O", 0.4031, 0.567, 0.3558], ["N", 0.5889, 0.8166, 0.6335], ["O", 0.6276, 0.3786, 0.0298], ["O", 0.1801, 0.5457, 0.7504], ["O", 0.2103, 0.3158, 0.7574], ["O", 0.7002, 0.8686, 0.0211], ["O", 0.4765, 0.8152, 0.0666], ["Ge", 0.2022, 0.4801, 0.0966], ["O", 0.8637, 0.6928, 0.9521], ["O", 0.5417, 0.3851, 0.4116], ["O", 0.67, 0.7107, 0.8313], ["Ge", 0.2044, 0.3061, 0.5254], ["Ge", 0.1998, 0.8571, 0.3038], ["Ge", 0.493, 0.1125, 0.126], ["O", 0.1306, 0.9211, 0.1898], ["O", 0.7241, 0.2814, 0.2664], ["O", 0.8779, 0.3214, 0.0004], ["Ta", 0.5556, 0.7888, 0.4594], ["O", 0.818, 0.8584, 0.7239], ["N", 0.3252, 0.79, 0.2529], ["O", 0.0036, 0.1133, 0.3028], ["O", 0.6066, 0.4839, 0.23], ["Ge", 0.992, 0.7485, 0.9929]]}, "structure_after_r2scan": {"lattice_angstrom": [[11.959, 0.213, -0.094], [0.213, 11.956, -0.409], [-0.094, -0.409, 12.152]], "sites_fractional": [["O", 0.6271, 0.6373, 0.4362], ["O", 0.8108, 0.0361, 0.41], ["O", 0.6141, 0.1829, 0.435], ["O", 0.8453, 0.2664, 0.4636], ["Ge", 0.8402, 0.3422, 0.3435], ["O", 0.1029, 0.4017, 0.5965], ["O", 0.7358, 0.1275, 0.6199], ["Ge", 0.8892, 0.2806, 0.8732], ["Ge", 0.3473, 0.6439, 0.2351], ["Ge", 0.9456, 0.8675, 0.6991], ["N", 0.013, 0.7262, 0.6929], ["Ge", 0.7215, 0.726, 0.943], ["Ge", 0.0857, 0.0598, 0.1736], ["O", 0.0491, 0.0744, 0.0353], ["Ge", 0.2616, 0.0483, 0.498], ["O", 0.7874, 0.4731, 0.3977], ["Ge", 0.5189, 0.0741, 0.4822], ["Ta", 0.8057, 0.6291, 0.4243], ["Ge", 0.0542, 0.4082, 0.7387], ["Ge", 0.4657, 0.8548, 0.1991], ["O", 0.2204, 0.5812, 0.2084], ["O", 0.4221, 0.8305, 0.4644], ["O", 0.9872, 0.1548, 0.8584], ["O", 0.5135, 0.0683, 0.6247], ["Ge", 0.312, 0.0357, 0.7476], ["Ge", 0.9581, 0.0123, 0.9341], ["O", 0.5, 0.2224, 0.2263], ["O", 0.1694, 0.3191, 0.3979], ["O", 0.8827, 0.656, 0.2985], ["N", 0.649, 0.628, 0.0249], ["O", 0.8338, 0.4949, 0.1176], ["Ge", 0.0851, 0.2499, 0.2986], ["O", 0.2959, 0.3667, 0.1393], ["O", 0.1883, 0.2628, 0.9696], ["O", 0.1985, 0.0574, 0.8342], ["O", 0.8183, 0.0591, 0.9312], ["Ge", 0.5937, 0.2783, 0.3203], ["Ge", 0.6869, 0.0048, 0.9405], ["N", 0.179, 0.1786, 0.1957], ["O", 0.5639, 0.7875, 0.2822], ["O", 0.3719, 0.1395, 0.0511], ["O", 0.8643, 0.286, 0.7158], ["O", 0.1222, 0.7498, 0.3325], ["O", 0.3765, 0.4437, 0.7628], ["Ge", 0.7069, 0.7592, 0.6917], ["O", 0.0641, 0.4553, 0.0902], ["O", 0.7687, 0.7979, 0.4482], ["O", 0.4853, 0.9984, 0.2028], ["N", 0.9639, 0.3464, 0.2613], ["N", 0.7327, 0.2612, 0.8645], ["O", 0.28, 0.9755, 0.616], ["Ta", 0.4392, 0.2974, 0.7206], ["Ge", 0.2603, 0.2309, 0.0901], ["O", 0.949, 0.6122, 0.4905], ["O", 0.9453, 0.9167, 0.565], ["O", 0.2549, 0.522, 0.9796], ["O", 0.5998, 0.9627, 0.4295], ["O", 0.501, 0.2902, 0.8702], ["O", 0.0067, 0.7079, 0.131], ["O", 0.6372, 0.007, 0.8042], ["Ge", 0.7238, 0.2495, 0.7159], ["Ge", 0.765, 0.153, 0.4862], ["O", 0.9317, 0.4952, 0.7012], ["Ge", 0.5556, 0.538, 0.3444], ["O", 0.1968, 0.9667, 0.3959], ["O", 0.783, 0.6517, 0.6085], ["O", 0.9896, 0.3857, 0.8679], ["O", 0.9347, 0.8783, 0.3167], ["O", 0.0098, 0.9387, 0.8095], ["N", 0.6091, 0.1214, 0.0216], ["O", 0.2577, 0.6951, 0.7817], ["O", 0.3428, 0.3107, 0.5858], ["O", 0.4353, 0.5918, 0.1269], ["Ge", 0.1125, 0.6801, 0.7929], ["Ge", 0.941, 0.3894, 0.1173], ["Ge", 0.6897, 0.5023, 0.0978], ["Ge", 0.5014, 0.6658, 0.0298], ["O", 0.3838, 0.0974, 0.4354], ["O", 0.4203, 0.9437, 0.7859], ["Ge", 0.6173, 0.2624, 0.9566], ["Ge", 0.8657, 0.9057, 0.4413], ["O", 0.3585, 0.1726, 0.75], ["Ge", 0.99, 0.747, 0.2681], ["O", 0.5891, 0.3015, 0.667], ["Ge", 0.5426, 0.9507, 0.707], ["O", 0.4397, 0.6301, 0.902], ["O", 0.1694, 0.1581, 0.5386], ["O", 0.9336, 0.8973, 0.019], ["Ge", 0.9313, 0.6126, 0.6329], ["Ta", 0.3111, 0.5613, 0.8481], ["O", 0.093, 0.7258, 0.9297], ["Ge", 0.1314, 0.1915, 0.8539], ["O", 0.418, 0.5895, 0.3487], ["N", 0.5955, 0.8294, 0.6221], ["O", 0.6219, 0.3775, 0.0571], ["O", 0.1401, 0.53, 0.7871], ["O", 0.1461, 0.2817, 0.7493], ["O", 0.6893, 0.8681, 0.988], ["O", 0.4774, 0.8092, 0.059], ["Ge", 0.2051, 0.476, 0.1034], ["O", 0.8627, 0.6855, 0.9393], ["O", 0.5478, 0.4021, 0.3902], ["O", 0.6637, 0.6994, 0.8101], ["Ge", 0.2, 0.3018, 0.5413], ["Ge", 0.2038, 0.8604, 0.2926], ["Ge", 0.4976, 0.112, 0.1204], ["O", 0.136, 0.9216, 0.1804], ["O", 0.7276, 0.2807, 0.2673], ["O", 0.8939, 0.2847, 0.0254], ["Ta", 0.5647, 0.8087, 0.4464], ["O", 0.8091, 0.8521, 0.7413], ["N", 0.3327, 0.7964, 0.2401], ["O", 0.0115, 0.1185, 0.293], ["O", 0.6425, 0.5367, 0.2327], ["Ge", 0.9727, 0.7589, 0.0048]]}, "notes_on_the_results": {"known_limit": "Against 12 measured cases on GaN and SiC, ten of this method's conduction edges were within about 0.8 eV, as often high as low. MgO's was about 3 eV too low, and that of an oxide of Al and Ti 1.5 eV too high. So a change in the barrier for electrons between insulators was no better than predicting none. "}, "run_times": ["r²SCAN and HSE06 on the channel's crystal in our DFT code (4 atoms): 11 s on 16 vCPUs (Intel Xeon).", "melt, quench and vibrations of the glass with PET-MAD, 6 runs (115 atoms): 1,172 to 1,412 s each on 4 vCPUs (Intel Xeon).", "r²SCAN relaxation of the glass in our DFT code, 6 runs (115 atoms): 197 to 1,191 s each on 16 vCPUs (AMD EPYC, Intel Xeon).", "levels of the glass in our DFT code, once with HSE06 and twice with dielectric-dependent PBE0, 6 runs (115 atoms): 576 to 759 s each on 16 vCPUs (Intel Xeon).", "melt and quench of the insulator on the channel with PET-MAD, 10 runs (295 atoms): 1,053 to 1,930 s each on 16 vCPUs (AMD EPYC, Intel Xeon).", "r²SCAN relaxation of the stack in our DFT code, 10 runs (385 atoms): 405 to 1,532 s each on 16 vCPUs (AMD EPYC, Intel Xeon)."]}